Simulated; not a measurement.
{"formula": "HfTi4Ir", "space_group": "C2/m", "property": "relaxed structure and formation energy", "method": {"name": "r²SCAN", "program": "dft", "known_error": "On alloys and other crystals with few anions or none in our tests, it missed measured formation enthalpies by 0.05 eV per atom and volumes by 1.5% on average. Its competing phases and elements may have used any of our builds. Put on one zero, their energies agreed within 0.13 meV per atom in nine of ten, but about one magnetic run in fifty ended in another state."}, "notes": ["A learned potential took the relaxation's first steps, and DFT finished it. No distortion of lower symmetry was looked for, except any that an order of spins or orbitals brings, so the crystal may be unstable against one.", "The values with spin–orbit coupling rest on a further run, with no atom moved and the spins started along c. All the others leave it out.", "The hull is built from a list of measured and predicted phases of these elements, in the same method. Most of those were relaxed by a learned potential and then loosely by DFT, which in a few left the potential's cell as it was.", "In our tests the cohesive energies of 22 transition metals missed by 0.4 eV per atom on average, and a compound carries its elements' errors in proportion.", "The states at the Fermi level are averaged over about 0.1 eV.", "A label such as Ti1 counts that element's sites, in the structure's order.", "The formation energy is relative to hcp Hf, ω-Ti (lower in r²SCAN than its usual form) and fcc Ir.", "Our list of phases has no other structure of this formula, so none was compared."], "caution": "Some of these results are doubtful; see the notes after them.", "structure": {"cell": {"a": 9.764, "b": 4.545, "c": 5.52, "beta": 123.05}, "sites": [["Hf", "2a", 0, 0, 0], ["Ti", "4i", 0.3008, 0, 0.6547], ["Ti", "4i", 0.3437, 0, 0.1826], ["Ir", "2c", 0, 0, 0.5]], "relaxed_in": "r²SCAN", "before_relaxation": {"source": "a calculated one from the Alexandria database", "space_group": "C2/m", "cell": {"a": 9.789, "b": 4.545, "c": 5.542, "beta": 123.32}, "sites": [["Hf", "2a", 0, 0, 0], ["Ti", "4i", 0.3014, 0, 0.6534], ["Ti", "4i", 0.3431, 0, 0.1816], ["Ir", "2c", 0, 0, 0.5]]}}, "values": {"formation_energy_eV_per_atom": -0.409, "energy_above_hull_meV_per_atom": 19, "cohesive_energy_eV_per_atom": 5.78, "band_gap_eV": 0.0, "states_at_fermi_level_per_eV_per_atom": 0.81, "unenhanced_sommerfeld_coefficient_mJ_per_K2_per_mol_of_atoms": 1.91, "density_g_per_cm3": 9.09, "volume_Å3_per_atom": 17.11, "magnetic_order": "antiferromagnetic", "kind_of_order_is_decided_in_this_method": false, "net_moment_μB_per_formula_unit": 0.0, "formation_energy_with_spin_orbit_eV_per_atom": -0.413, "band_gap_with_spin_orbit_eV": 0.0, "states_at_fermi_level_with_spin_orbit_per_eV_per_atom": 0.82, "dimensions_of_bonding": 3, "is_polar": false, "nearest_neighbours_Å": {"Ti–Ir": 2.57, "Ti–Ti": 2.69, "Hf–Ir": 2.76}, "neighbours": {"Hf": "2 Ir at 2.76 Å and 12 Ti at 2.92 to 3.19 Å", "Ti1": "1 Ir at 2.57 Å, 7 Ti at 2.69 to 3.07 Å and 3 Hf (2 at 2.92 and 1 at 3.18 Å)", "Ti2": "8 Ti at 2.71 to 3.15 Å, 2 Ir at 2.77 Å and 3 Hf (1 at 2.93 and 2 at 3.19 Å)", "Ir": "6 Ti (2 at 2.57 and 4 at 2.77 Å) and 2 Hf at 2.76 Å"}, "lowest_mixture_of_other_formulas": [{"formula": "Hf2Ti3Ir", "space_group": "P6_3/mmc", "share_of_atoms": 0.5, "formation_energy_eV_per_atom": -0.446, "structure_is_by_analogy": true}, {"formula": "Ti3Ir", "space_group": "Pm-3n", "share_of_atoms": 0.333, "formation_energy_eV_per_atom": -0.614, "structure_is_from": "the Materials Project"}, {"formula": "Ti", "share_of_atoms": 0.167}], "energy_above_that_mixture_meV_per_atom": 19}, "notes_on_the_results": {"notes": ["The magnetic order is undecided, since the lowest states are too close to rank with confidence. DFT often gives a metal weak moments that the real one lacks, so this one's may not be real."]}, "run_times": {"relaxation_and_ground_state": ["The learned potential PET-MAD, first guess at the structure, which DFT may not use (6 atoms): 11 s on 4 vCPUs (AMD EPYC).", "r²SCAN single point, 12 runs (6 atoms): from 15 s (480 k-points, light settings) to 53 s (480 k-points, spin-polarised, light settings) on 4 vCPUs (AMD EPYC), summing to 6.9 min.", "r²SCAN single point, 4 runs (spin-polarised): from 14 s (12 atoms, 240 k-points, light settings) to 27 s (6 atoms, 864 k-points) on 16 vCPUs (AMD EPYC), summing to 80 s.", "r²SCAN relaxation, 3 runs (6 atoms): from 13 s (384 k-points, 7 steps) to 43 s (864 k-points, spin-polarised, 4 steps) on 16 vCPUs (AMD EPYC), summing to 96 s.", "r²SCAN single point with band energies (6 atoms, 864 k-points, bands at 578 k-points, spin-polarised): 40 s on 16 vCPUs (AMD EPYC).", "r²SCAN single point with density of states (6 atoms, 196 k-points, 1,568-point k-mesh for the density of states, spin-polarised): 21 s on 16 vCPUs (AMD EPYC).", "r²SCAN+SOC single point with density of states (6 atoms, 196 k-points, 1,568-point k-mesh for the density of states): 66 s on 16 vCPUs (AMD EPYC).", "Together these used 1.8 vCPU-hours."]}}